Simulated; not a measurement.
{"formula": "Zr5Nb", "space_group": "P-62m", "property": "Bader charges", "method": {"name": "r²SCAN, with Bader's analysis of the density", "program": "our DFT code", "known_error": "In our tests on over 100 crystals, our DFT code's and VASP's mean charges of an element differed by 0.01 e in the median, and by about 0.3 e at most, in perchlorates, where our DFT code's match a calculation with all the electrons."}, "notes": ["Sites are numbered by element in the order of the structure's list, and are given only where an element's atoms differ by 0.05 e or more.", "A Bader charge is not an oxidation state: in a salt it's usually smaller, and in an alloy it also counts how the atoms share the space.", "Our own script averages the atoms' charges, and gives any maximum of the density on a bond between two like atoms of a non-metal or metalloid to those atoms.", "Electrons between the atoms, as in an electride, count as an atom's unless the density has a maximum there."], "values": {"mean_charges_e": {"Zr": 0.31, "Nb": -1.53}, "charges_of_unlike_sites_e": {"Zr1": 0.43, "Zr2": 0.23}, "mean_basin_volumes_Å3": {"Zr": 21.1, "Nb": 29.6}}, "structure": {"cell": {"a": 5.525, "c": 5.113}, "sites": [["Zr", "2c", "1/3", "2/3", 0], ["Zr", "3g", 0.3192, 0, 0.5], ["Nb", "1a", 0, 0, 0]], "relaxed_in": "r²SCAN", "starting_structure": "a calculated one from the Open Quantum Materials Database"}, "ground_state": {"method": "r²SCAN", "program": "our DFT code", "energy_above_hull_meV_per_atom": 106, "magnetic_order": "none"}, "run_times": {"this_property": ["Our DFT code, r²SCAN single point with Bader charges (6 atoms, 810 k-points): 26 s on 4 vCPUs (Intel Xeon)."]}}